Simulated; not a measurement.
{"formula": "Sc2AgIn", "space_group": "P4/mmm", "property": "plasma frequency and Fermi velocity", "method": {"name": "r²SCAN", "program": "The DFT code and BoltzTraP2 26.3.1", "known_error": "In our tests on 28 metals, its plasma frequencies missed the measured ones by 13% in the median and were mostly too high, most of all in the magnets Fe and FeSn, at 1.7 and 2.6 times the measured."}, "notes": ["BoltzTraP2 interpolated the bands from 560 irreducible k-points. The sums over the Fermi surface are at 300 K, without spin–orbit coupling. The plasma frequency is Drude's, unscreened. All electrons are taken to have one mean free path λ, which isn't calculated. Correlations that make electrons heavier are left out."], "caution": "The crystal's structure or ground state is in some doubt; see the notes after the results.", "structure": {"cell": {"a": 4.924, "c": 3.51}, "sites": [["Sc", "2e", 0, 0.5, 0.5], ["Ag", "1a", 0, 0, 0], ["In", "1c", 0.5, 0.5, 0]], "relaxed_in": "r²SCAN", "starting_structure": "a calculated one from the Open Quantum Materials Database"}, "values": {"plasma_frequency_eV": 4.04, "rms_fermi_velocity_1e5_m_per_s": 4.26, "resistivity_times_mean_free_path_1e-16_ohm_m2": 13.5, "lowest_plasma_frequency_eV": 3.96, "highest_plasma_frequency_eV": 4.2, "resistivity_times_mean_free_path_along_best_axis_1e-16_ohm_m2": 12.7, "resistivity_times_mean_free_path_along_worst_axis_1e-16_ohm_m2": 14.0}, "ground_state": {"method": "r²SCAN", "program": "dft", "energy_above_hull_meV_per_atom": 22, "magnetic_order": "none"}, "notes_on_the_results": {"notes": ["The plasma frequency is 3.96 eV in the ab plane and 4.20 along c, with a root mean square of 4.04. On their own k-mesh, these sums have 0.73 states per eV and atom at the Fermi level.", "The resistivity times λ is 14.0 × 10⁻¹⁶ Ω m² in the ab plane and 12.7 along c, with a harmonic mean of 13.5.", "The remaining notes are on the crystal's structure and ground state.", "Another structure of this formula, one from the Materials Project in space group Fm-3m, lies 21 meV per atom below the crystal."]}, "run_times": {"this_property": ["r²SCAN single point with band energies, 5 runs (4 atoms, 504 k-points): from 9 s (bands at 100 k-points) to 39 s (bands at 560 k-points) on 4 vCPUs (Intel Xeon), summing to 2.2 min.", "BoltzTraP2, band interpolation and Boltzmann transport, 3 runs (4 atoms, 5 bands): from 6 s (100 irreducible k-points) to 7 s (560 irreducible k-points) on 4 vCPUs (AMD EPYC), summing to 19 s.", "Together these used 9.9 vCPU-minutes."]}}